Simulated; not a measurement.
{"formula": "Sc2ZrN3", "space_group": "Immm", "property": "Bader charges", "method": {"name": "r²SCAN, with Bader's analysis of the density", "program": "our DFT code", "known_error": "In our tests on over 100 crystals, our DFT code's and VASP's mean charges of an element differed by 0.01 e in the median, and by about 0.3 e at most, in perchlorates, where our DFT code's match a calculation with all the electrons."}, "notes": ["A Bader charge is not an oxidation state: in a salt it's usually smaller, and in an alloy it also counts how the atoms share the space.", "Our own script averages the atoms' charges, and gives any maximum of the density on a bond between two like atoms of a non-metal or metalloid to those atoms.", "Electrons between the atoms, as in an electride, count as an atom's unless the density has a maximum there."], "values": {"mean_charges_e": {"Sc": 1.81, "Zr": 2.15, "N": -1.93}, "mean_basin_volumes_Å3": {"Sc": 8.8, "Zr": 11.0, "N": 13.6}}, "structure": {"cell": {"a": 3.202, "b": 4.521, "c": 9.598}, "sites": [["Sc", "4i", 0, 0, 0.3322], ["Zr", "2a", 0, 0, 0], ["N", "2d", 0.5, 0, 0.5], ["N", "4j", 0.5, 0, 0.1659]], "relaxed_in": "r²SCAN", "starting_structure": "a calculated one from the Alexandria database"}, "ground_state": {"method": "r²SCAN", "program": "our DFT code", "energy_above_hull_meV_per_atom": 0, "magnetic_order": "none"}, "run_times": {"this_property": ["Our DFT code, r²SCAN single point with Bader charges (6 atoms, 1,280 k-points): 21 s on 4 vCPUs (Intel Xeon)."]}}